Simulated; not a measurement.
{"formula": "Co2RhGa3", "space_group": "P4/mmm", "property": "electric field gradients and quadrupole couplings", "method": {"name": "r²SCAN", "program": "dft", "known_error": "In our tests on 74 crystals, none a known magnet or with a U, 83 quadrupole couplings lay typically 10% from the measured ones, but small ones can be far off, and in four salts with nearly degenerate d orbitals Fe's Mössbauer splittings were mostly 1.6 to 3 times too large."}, "notes": ["The gradients are for atoms at rest. Vzz is the tensor's principal value of largest size. A coupling is the size of eQVzz/h, for the isotope's tabulated quadrupole moment Q (Stone, IAEA, INDC(NDS)-0833, 2021). A site's number counts its element's sites in the structure's order.", "The gradients are those of the magnetic state, whose order, uneven filling of the orbitals or slight distortion can give a site a gradient or an asymmetry that the structure's symmetry forbids. Where it makes a site's atoms differ, the largest is given. An NQR line leaves out the hyperfine field of that order, which would split it.", "The remaining notes are on the crystal's structure and ground state.", "r²SCAN puts the magnetic metals Cr, Fe and Co too low in energy beside many of their compounds, so one that has been made can seem unstable, most of all where that element is among its competing phases.", "r²SCAN can give a metal moments that are too large, or that the real one lacks, and can choose the wrong order."], "caution": "Some of these results are doubtful; see the notes after them.", "values": {"sites": {"Co": {"Vzz_1e21_V_per_m2": -2.08, "asymmetry": 0.0, "isotope": "59Co", "quadrupole_coupling_size_MHz": 21.1, "highest_NQR_line_MHz": 4.52}, "Rh": {"Vzz_1e21_V_per_m2": 1.72, "asymmetry": 0.0}, "Ga1": {"Vzz_1e21_V_per_m2": 0.62, "asymmetry": 0.0, "Vzz_axis": "along c (towards a neighbouring Ga)", "isotope": "69Ga", "quadrupole_coupling_size_MHz": 2.57, "highest_NQR_line_MHz": 1.28}, "Ga2": {"Vzz_1e21_V_per_m2": 0.17, "asymmetry": 0.0, "Vzz_axis": "along c (towards a neighbouring Ga)", "isotope": "69Ga", "quadrupole_coupling_size_MHz": 0.687, "highest_NQR_line_MHz": 0.343}}}, "structure": {"cell": {"a": 2.934, "c": 8.57}, "sites": [["Co", "2g", 0, 0, 0.3392], ["Rh", "1a", 0, 0, 0], ["Ga", "1d", 0.5, 0.5, 0.5], ["Ga", "2h", 0.5, 0.5, 0.1805]], "relaxed_in": "r²SCAN", "starting_structure": "a calculated one from the Alexandria database"}, "ground_state": {"method": "r²SCAN", "program": "dft", "energy_above_hull_meV_per_atom": 5, "magnetic_order": "antiferromagnetic"}, "notes_on_the_results": {"notes": ["By Löwdin's projections, Ga1's p orbital along the axis of Vzz holds 0.80 electrons, and the two across it 0.82 each on average; Ga2's p orbital along the axis of Vzz holds 0.76 electrons, and the two across it 0.77 each on average. These counts move charge from anions to cations, so they compare only between sites with like neighbours, and to about 0.03 electron. In our tests an imbalance of under 0.2 electron followed the gradient poorly.", "At Co and Rh, a coarser mesh of k-points may change the gradient by up to a quarter, or by 0.04 × 10²¹ V/m² where it is small."]}, "run_times": {"this_property": ["r²SCAN single point with electric field gradients, 2 runs (6 atoms, spin-polarised): 50 s (2,420 k-points) and 74 s (5,292 k-points) on 16 vCPUs (AMD EPYC).", "r²SCAN single point (6 atoms, 1,152 k-points, spin-polarised): 84 s on 4 vCPUs (AMD EPYC).", "Together these used 39 vCPU-minutes."]}}